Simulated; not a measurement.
{"formula": "NiPdO3", "space_group": "C2/c", "property": "Bader charges", "method": {"name": "r²SCAN+U (U = 2.4 eV on Ni), with Bader's analysis of the density", "program": "our DFT code", "known_error": "In our tests on over 100 crystals, our DFT code's and VASP's mean charges of an element differed by 0.01 e in the median, and by about 0.3 e at most, in perchlorates, where our DFT code's match a calculation with all the electrons."}, "notes": ["Sites are numbered by element in the order of the structure's list, and are given only where an element's atoms differ by 0.05 e or more.", "A Bader charge is not an oxidation state: in a salt it's usually smaller, and in an alloy it also counts how the atoms share the space.", "Our own script averages the atoms' charges, and gives any maximum of the density on a bond between two like atoms of a non-metal or metalloid to those atoms.", "The remaining notes are on the crystal's structure and ground state.", "In our tests on oxides of divalent Mn or Ni, the gap in r²SCAN with a U was mostly too narrow, by up to 1.8 eV.", "r²SCAN+U can choose the wrong magnetic order, or give one to a crystal that really has none."], "caution": "The crystal's structure or ground state is in some doubt; see the notes after the results.", "values": {"mean_charges_e": {"Ni": 1.36, "Pd": 1.49, "O": -0.95}, "charges_of_unlike_sites_e": {"O1": -0.91, "O2": -0.92, "O3": -1.01}, "mean_basin_volumes_Å3": {"Ni": 10.6, "Pd": 11.0, "O": 11.6}}, "structure": {"cell": {"a": 9.799, "b": 8.723, "c": 5.277, "beta": 94.16}, "sites": [["Ni", "8f", 0.19, 0.0986, 0.2922], ["Pd", "4e", 0, 0.4116, 0.25], ["Pd", "4e", 0, 0.7672, 0.25], ["O", "8f", 0.1057, 0.2539, 0.0851], ["O", "8f", 0.1077, 0.4152, 0.5942], ["O", "8f", 0.134, 0.0889, 0.6284]], "relaxed_in": "r²SCAN+U (U = 2.4 eV on Ni)", "starting_structure": "a calculated one from the Alexandria database"}, "ground_state": {"method": "r²SCAN+U", "program": "our DFT code", "energy_above_hull_meV_per_atom": 151, "magnetic_order": "antiferromagnetic"}, "notes_on_the_results": {"notes": ["The remaining notes are on the crystal's structure and ground state.", "The crystal lies 151 meV per atom above another structure of this formula, one built by analogy with a form of NiVO₃, in space group R-3."]}, "run_times": {"this_property": ["Our DFT code, r²SCAN+U single point with Bader charges (20 atoms, 180 k-points, spin-polarised): 2.3 min on 16 vCPUs (Intel Xeon)."]}}